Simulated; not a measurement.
{"formula": "Pb2Cu3B4O11", "space_group": "P2/c", "property": "effective masses", "method": {"name": "r²SCAN without spin–orbit coupling or phonons, as the bare bands' conductivity masses, averaged over each edge's carriers at 300 K", "program": "The DFT code and BoltzTraP2 26.3.1"}, "notes": ["A carrier's mass is the harmonic mean over directions.", "The distance to the next band is the least at one k-point, among the states within 0.1 eV of the edge.", "The moments are held in their order, which a real crystal may have lost at 300 K. Another order, even of nearly the same energy, can halve or double a heavy mass.", "Values are capped at 50 mₑ. A heavier mass is only rough, and the interpolation's noise can make it far too light.", "The remaining notes are on the crystal's structure and ground state.", "r²SCAN binds monovalent Cu in oxides too weakly against divalent Cu and the metal, by about 0.1 eV for each Cu atom in our test against measurement. So it makes Cu₂O unstable against CuO and Cu, though the real one is stable.", "r²SCAN can choose the wrong magnetic order, or give one to a crystal that really has none."], "caution": "Some of these results are doubtful; see the notes after them.", "structure": {"cell": {"a": 6.807, "b": 4.719, "c": 15.519, "beta": 109}, "sites": [["Pb", "4g", 0.2076, 0.4183, 0.1921], ["Cu", "2a", 0, 0, 0], ["Cu", "4g", 0.2887, 0.4733, 0.4401], ["B", "4g", 0.1401, 0.0151, 0.839], ["B", "4g", 0.4634, 0.0561, 0.5962], ["O", "2e", 0, 0.1087, 0.25], ["O", "4g", 0.0919, 0.1693, 0.4084], ["O", "4g", 0.1019, 0.3076, 0.8476], ["O", "4g", 0.2756, 0.0582, 0.0904], ["O", "4g", 0.356, 0.0506, 0.3404], ["O", "4g", 0.4774, 0.2854, 0.5445]], "relaxed_in": "r²SCAN", "starting_structure": "a measured one from the Crystallography Open Database"}, "values": {"electron_mass_mₑ": 40, "electron_masses_by_direction_mₑ": {"along b": 25, "at 3° from c": 32, "at 3° from the normal to the bc plane": "over 50"}, "electron_density_of_states_mass_mₑ": 13, "effective_density_of_conduction_states_at_300_K_per_cm3": 1.2e+21, "distance_to_the_next_conduction_band_of_its_spin_eV": 0.0, "hole_mass_mₑ": 16, "hole_masses_by_direction_mₑ": {"along b": 7.2, "at 5° from the normal to the ab plane": 33, "at 5° from a": "over 50"}, "hole_density_of_states_mass_mₑ": 11, "effective_density_of_valence_states_at_300_K_per_cm3": 8.7e+20, "distance_to_the_next_valence_band_of_its_spin_eV": 0.0}, "ground_state": {"method": "r²SCAN", "program": "dft", "energy_above_hull_meV_per_atom": 16, "magnetic_order": "antiferromagnetic"}, "notes_on_the_results": {"notes": ["Electrons: 24.6 mₑ along b, 31.5 at 3° from c and 280 at 3° from the normal to the bc plane, with a harmonic mean of 39.5. Their density-of-states mass, with all bands and valleys, is 12.9 mₑ. At the edge's own wavevector, the next band of its spin lies 0.03 eV higher. Among the states within 0.1 eV of the edge, that vertical distance falls to zero.", "Holes: 7.18 mₑ along b, 32.6 at 5° from the normal to the ab plane and 77 at 5° from a, with a harmonic mean of 16.4. Their density-of-states mass, with all bands and valleys, is 10.6 mₑ. At the edge's own wavevector, the next band of its spin lies 0.04 eV lower. Among the states within 0.1 eV of the edge, that vertical distance falls to zero.", "The gap of these bands, 1.66 eV, is well under HSE06's, 3.92, but HSE06 can overstate the gaps of such compounds, so either may be the nearer.", "The magnetic cell is twice as large as the crystal's primitive cell. That folds the bands, so the next band can be the same one, brought from another wavevector.", "A check of the slopes at some points suggests that the interpolation makes the holes about 10% too heavy.", "The remaining notes are on the crystal's structure and ground state.", "Without a U, the gap in r²SCAN of a compound with moments on an open d shell can be several times too narrow."], "on_the_method": {"known_error": "We have no test on magnets or on bands as narrow as its electrons' and holes', whose masses depend strongly on the functional, and whose real carriers often hop as small polarons."}}, "run_times": {"this_property": ["r²SCAN single point with band energies, 7 runs (80 atoms, 40 k-points, spin-polarised): from 40 s (bands at 1 k-point) to 5.0 min (bands at 160 k-points) on 16 vCPUs (AMD EPYC), summing to 24 min.", "BoltzTraP2, band interpolation and Boltzmann transport (80 atoms, 24 bands, 75 irreducible k-points): 6 s on 4 vCPUs (AMD EPYC).", "Together these used 6.5 vCPU-hours."]}}